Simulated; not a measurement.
{"material": "amorphous Ta₆₈Si₁₃Ti₁₃Ga₆ oxide", "nominal_atomic_percent": {"Ga": 1.81, "O": 69.79, "Si": 3.93, "Ta": 20.54, "Ti": 3.93}, "how_its_cells_were_made": "The learned potential PET-MAD-S 1.6 cooled 6 melts of about 100 atoms (starting temperature 3900 to 4500 K) at 86 to 98 K/ps, with its pressure corrected to DFT's, to 45% of their starting temperature, and then to 300 K in a few ps. VASP, in r²SCAN+rVV10 without spin, then relaxed each glass's atoms and volume at 0 K. Springs kept the hot anions from pairing. So fast a quench leaves more disorder than a real glass has, and the composition may really crystallise or unmix.", "cell": "Number 6 of 6. One cell's values scatter about the glass's.", "atoms_in_the_cell": {"Ga": 2, "O": 72, "Si": 3, "Ta": 22, "Ti": 4}, "structure": {"method": "A learned potential's quench, last relaxed in r²SCAN+rVV10 by our DFT code.", "cubic_cell_side_angstrom": 11.377, "positions_angstrom": {"Ga": [[7.58, 8.14, 10.59], [2.02, 9.88, 0.59]], "O": [[2.2, 4.22, 8.0], [11.36, 1.31, 1.51], [2.87, 8.85, 4.34], [6.4, 1.33, 10.67], [1.8, 10.63, 2.29], [9.97, 6.86, 4.76], [0.22, 2.12, 6.86], [4.64, 11.19, 4.25], [5.39, 4.57, 1.76], [4.18, 3.05, 10.88], [9.68, 4.23, 11.34], [11.01, 3.75, 9.08], [6.46, 1.13, 6.25], [7.74, 4.28, 9.36], [5.16, 4.29, 8.32], [6.97, 3.82, 6.68], [1.86, 3.27, 1.0], [5.02, 10.93, 0.77], [0.58, 10.38, 10.95], [9.35, 8.14, 7.67], [1.67, 0.46, 8.71], [10.49, 10.51, 8.52], [2.82, 6.67, 8.99], [8.3, 5.91, 6.89], [4.59, 10.51, 6.89], [6.32, 1.38, 2.69], [2.25, 9.57, 7.75], [6.22, 7.16, 2.9], [0.28, 8.13, 6.36], [8.06, 9.73, 9.77], [3.44, 9.16, 10.97], [0.92, 8.21, 9.4], [8.88, 2.01, 2.37], [8.1, 5.68, 1.43], [4.98, 2.71, 4.74], [1.49, 8.08, 0.85], [9.14, 1.55, 10.52], [5.31, 6.52, 7.4], [9.1, 2.57, 7.91], [9.18, 7.49, 11.19], [2.57, 0.57, 0.22], [2.72, 1.1, 6.18], [9.78, 11.25, 3.11], [0.25, 6.0, 11.0], [2.45, 1.57, 3.54], [3.98, 4.42, 6.09], [4.43, 1.86, 7.82], [11.16, 2.06, 3.96], [7.87, 0.36, 8.48], [7.28, 10.73, 4.12], [0.27, 6.11, 7.75], [8.75, 2.51, 5.25], [4.25, 8.82, 1.99], [5.57, 8.71, 5.05], [9.24, 11.18, 6.4], [10.68, 6.2, 2.3], [2.67, 6.53, 6.44], [6.06, 8.51, 0.1], [10.34, 4.71, 6.22], [1.53, 3.68, 5.42], [3.04, 4.25, 3.03], [3.08, 5.72, 0.25], [7.17, 9.64, 6.86], [4.02, 6.35, 4.15], [0.08, 8.48, 3.42], [4.02, 1.98, 1.66], [4.18, 0.14, 9.56], [7.67, 4.87, 4.12], [7.89, 10.96, 0.86], [7.12, 6.89, 9.35], [0.81, 11.11, 5.03], [1.12, 6.13, 4.17]], "Si": [[4.78, 9.33, 0.52], [11.17, 6.9, 3.66], [10.32, 1.37, 2.76]], "Ta": [[4.6, 1.46, 3.46], [3.69, 4.11, 1.02], [1.78, 6.95, 10.82], [0.49, 3.98, 7.43], [0.78, 10.24, 9.15], [4.65, 7.98, 3.63], [10.18, 6.76, 6.65], [3.37, 0.23, 7.78], [1.69, 7.71, 7.56], [6.82, 5.57, 8.14], [7.92, 0.3, 2.58], [1.15, 1.69, 5.28], [9.85, 5.97, 0.63], [1.35, 9.75, 3.88], [5.22, 3.02, 6.64], [4.55, 1.11, 11.08], [1.84, 1.55, 1.65], [6.02, 10.46, 5.59], [9.27, 3.26, 9.73], [2.65, 5.07, 4.61], [8.32, 1.36, 6.73], [8.7, 9.94, 7.91]], "Ti": [[7.85, 0.28, 10.45], [6.79, 5.48, 2.59], [3.79, 5.52, 7.77], [8.5, 4.28, 5.57]]}}, "density": {"method": "The volume that VASP's r²SCAN+rVV10 gave after the learned potential's quench.", "known_error": "It was 4% from the measured density (root mean square) in 45 oxide glasses and dense films.", "g_per_cm3": 6.26}, "thermal_conductivity": {"method": "Calculated by the harmonic theory of Allen and Feldman, in r²SCAN+rVV10 without spin, by our plane-wave PAW DFT code. That relaxed the cell's atoms again at its volume, to 0.003 eV/Å, and found its force constants by perturbation theory, at 500 eV and Γ. They were interpolated to 4×4×4 wavevectors, with the long-ranged forces of the Born charges. A mode's diffusivity sums its couplings to the others by the heat flux, and we gave that sum's delta function a Gaussian's standard deviation of 1.1 meV, which is four spacings of the lower half of the modes. The modes have Bose–Einstein statistics, and the structure is frozen at every temperature. Anharmonicity, the long free paths of sound waves, any electrons' heat and a film's interfaces are left out.", "known_error": "It usually reads low, and it failed its check on films. For about 55 bulk oxide glasses at room temperature, it gave a median 0.8 of the measured value, and 0.65 to 1.1 for eight in ten. About a quarter of those were measured as diffusivities, which we multiplied by our own heat capacities. For 19 oxide and nitride films the median was 0.8 too, but that range was 0.5 to 1.6, and it predicted the changes between one laboratory's films no better than assuming none. In–Zn and In–Ga–Zn oxides read 0.45 to 0.75, and no oxide of Hf or Zr could be checked. Other temperatures are nearly unchecked, and the cold values can be much lower still, as Si₃N₄'s was at 100 K.", "at_300_k_w_per_m_k": 0.586, "along_x_y_and_z_at_300_k_w_per_m_k": [0.635, 0.558, 0.566], "by_temperature_w_per_m_k": {"100 K": 0.315, "150 K": 0.416, "200 K": 0.489, "250 K": 0.544, "300 K": 0.586, "400 K": 0.644, "500 K": 0.68, "600 K": 0.702}}, "dielectric_response": {"method": "Perturbation theory in r²SCAN+rVV10 by our DFT code, on a shifted 2×2×2 mesh, with the ions' part from the harmonic modes at Γ. One soft mode can dominate that part in a cell.", "known_error": "These weren't themselves checked against measurements. In 356 oxide cells both constants were a median 2% above those of a method in VASP, whose static constant erred by about 25% against measured oxides. That one was 1.6 to 1.8 times too high for five of nine films with much La or Zr, and only 0.4 to 0.6 of the four highest measured constants, those of Nb₂O₅, SrTa₂O₆, LaLuO₃ and a bismuth borate.", "electronic_dielectric_constant": 3.92, "static_dielectric_constant": 15.2, "mean_born_charges_e": {"Ga": 3.43, "O": -2.35, "Si": 3.86, "Ta": 5.96, "Ti": 5.01}}, "run_times": ["r²SCAN+rVV10 relaxation, perturbation theory with a field and Allen–Feldman sums in our DFT code (103 atoms): 722 s on 16 vCPUs (AMD EPYC)."]}